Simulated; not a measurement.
{"property": "capture of carriers at a defect's level", "host": "zinc-blende AlAs", "formula": "AlAs", "space_group": "F-43m", "defect": "a vacancy of As", "symbol": "v_As", "level": "(+2/+1)", "series": ["Capture at the levels of v_As in zinc-blende AlAs", "Capture at the (+2/+1) level of v_As in zinc-blende AlAs, alone and with a neighbouring defect", "Capture at the (+2/+1) level of defects on a site of As in zinc-blende AlAs", "Capture at the (+2/+1) level of a vacancy on an anion's site, in several hosts"], "method": "Every value is calculated by DFT, and not measured, in our plane-wave PAW DFT code. Each is under its method's name: the screened hybrid HSE06; DD-r²SCAN, which is r²SCAN with a share of 1/ε∞ = 0.121 of unscreened exact exchange; the middle-range hybrid HISS; or plain r²SCAN, whose gap is too narrow. The cell has 216 sites, on r²SCAN's lattice, with a shifted 2×2×2 k-mesh and smooth cutoffs centred on 300 eV (HSE06 and HISS) and 360 eV (DD-r²SCAN and r²SCAN). The defect's runs and the band edges take large frozen cores for As. Each charge's start came from a search of many sites, shapes and spins in r²SCAN and HSE06, on an earlier build. HSE06 relaxed those starts. To find two states that a downhill path joins, one charge's structure is then given the other charge and relaxed. Each method relaxed both states at those spins, and followed each along the line through the minima, with closed shells kept unpolarised. Lower electronic states were searched for at both minima's structures, and not at the other points. The points take a looser SCF tolerance than the default, which moved a test's energy by under 0.2 meV. Where the carrier leaves its orbital on the defect, the difference of the two curves is extended as a straight line. Levels have Kumagai and Oba's correction (Phys. Rev. B 89, 195205), and count from that method's own band edges. The ions beyond the cell are added, as a second vibration that a point charge displaces, to the relaxation energies, Huang–Rhys factors, light, barriers and cross-sections. Cross-sections follow Alkauskas, Yan and Van de Walle (Phys. Rev. B 90, 075202), on each method's anharmonic curves. All take HSE06's electron–phonon coupling with the bands within 26 meV of the edge, uncorrected for the cell's charge, and a point charge's Sommerfeld factor at HSE06's harmonic mean mass. That analysis is by our own code. There is no spin–orbit coupling, dispersion term, vibrational entropy or narrowing of the gap by vibrations.", "lab_check": {"result": "This kind missed most of the marks that were set before it was compared with measurements. Only its levels passed. The figures are HSE06's, mostly for Si, Ge and GaN, and no gate oxide or silicon nitride was checked.", "levels": "Passed in HSE06 and DD-r²SCAN, and missed in the other two. 55 of 57 were found, and missed by 0.13 eV on average (10% of the gap), and by up to 0.67. DD-r²SCAN's missed by 0.13, HISS's by 0.18 and r²SCAN's by 0.28. Differences within a host missed by 0.14 eV, which is 90% of their mean size, though those over 0.2 eV had the right sign in 93% of pairs. The only three in oxides (Ga₂O₃ and ZnO) were all about 0.4 eV too shallow (34 to 71% of their depth). HSE06's gaps of GaN and AlN are 8% too narrow, and the other hybrids' 5 to 16% too wide. Oxides' gaps may be further off.", "relaxation_energies": "Missed. 20 were too large by 0.17 eV on average (53% of the measured mean), as an offset and not a factor, and the other hybrids' were larger still. In GaN about 0.07 eV of that comes from how the measured ones are defined. Changes within a host were good to 28%, and those over 0.1 eV had the right sign in 96% of pairs. Ten phonon energies were 37% too low, largely as they leave out the ions beyond the cell.", "light": "Missed. All 16 energies were too low, by 0.45 eV on average (17%; DD-r²SCAN's missed by 12% and HISS's by 11%) and by up to 1.3 in ZnO, though changes over 0.2 eV within a host all had the right sign. Ten widths in GaN were within 11% on average, but their order was unreliable.", "cross_sections": "Missed badly. 30 of 44 got a value. The 16 that release under three times their relaxation energy were off by a median factor of 10, and by up to 10⁵. The other 14 were off by a median factor of about 6,000, and by up to 10¹⁰ or more, nearly all too low, as were all 7 at attractive centres.", "barriers": "Missed. The cross-sections' own had a value for only 11, which missed by 0.02 eV on average, or as much as their size. Of the 16 classical barriers on the curves, 8 were under 0.1 eV, and the rest were 0.12 to 2.3 eV. So a high barrier or a small cross-section here doesn't show that the real capture is slow."}, "known_error": "A random sample, of 69 levels of 25 defects, was repeated in HSE06 in a cell about twice as large, at one k-point. In gaps over 2 eV the levels moved by 0.3% of the gap on average, the relaxation energies by 1.5% of their mean and the barriers by 5% of theirs. In narrower gaps those were 1.3%, 7% and 27%, the last mostly in a few cases. Cross-sections typically moved under twofold, but at worst by over 10⁵ (in Ge). By the later, fuller set of those repeats, about one in nine distances between the minima, and one in seven Huang–Rhys factors, moved by 10% or more. Searching 26 crossings in all coordinates changed their barriers by about 20% of their mean, and lowered 5 by over 0.1 eV. In a small cell, VASP's HSE06 repeated 172 sums of the two relaxation energies to 0.3% of their mean in the wider gaps, and to 0.5% in the narrower. In one more it ended in another electronic state, and was 55% higher. A barrier that rests on an extended curve is rough. Searching 61 defects again, with three times the random moves, found a lower state at 7 of their 183 stable charges (4%).", "definitions": "Q is the mass-weighted distance along the straight line from the higher charge's minimum (x = 0) to the lower's (x = 1). A charge's relaxation energy is its energy at the other's structure above its own minimum. Its phonon energy is from the cell's curvature along Q about that minimum, and its Huang–Rhys factor counts the phonons in its relaxation. A barrier on the curves is the least classical energy at which the two states meet, with the carrier at its band's edge. Tunnelling or a crossing off the line can make a real activation energy far lower, and a repulsive centre's field adds to it. Marcus's is (released − λ)²/4λ, for the mean relaxation energy λ, where the two are within twofold. A capture is inverted if it releases more than the final charge's relaxation energy. Light's energies are vertical ones, between the level and that band's edge. They're given where they lie in the gap and both charges keep the carrier on the defect, and don't show that it glows. A width is at half height, for a Gaussian. It takes one vibration along the line for all those in the cell, and so is narrower than they would give wherever soft and stiff ones both take part. A cross-section is for direct capture by many phonons alone, into one final structure, and is the coefficient over √(3kT/m), with the density-of-states mass. It leaves out capture through excited or hydrogen-like states, other vibrations, Auger capture and light, so a real one can be far larger. The carrier is taken to be in its band, though many oxides trap holes by themselves. A host's atom between the sites, with an empty site beside it, has sometimes just swung aside by about 1 Å, with its bonds whole. A small v is a vacancy.", "notes_with_values_in_HSE06_unless_they_name_another_method": ["Some of these results are doubtful; see the notes after them."], "band_gap_eV": {"HSE06": 2.08, "DD-r²SCAN": 2.35, "HISS": 2.38, "r²SCAN": 1.81}, "level_above_valence_band_eV": {"HSE06": 0.2, "DD-r²SCAN": 0.36, "HISS": 0.5, "r²SCAN": 0.0}, "distance_between_the_minima_u½Å": {"HSE06": 4.55, "DD-r²SCAN": 4.19, "HISS": 4.21, "r²SCAN": 4.24}, "longest_move_of_an_atom_Å": {"HSE06": 0.37, "DD-r²SCAN": 0.35, "HISS": 0.35, "r²SCAN": 0.35}, "part_of_each_relaxation_energy_from_ions_beyond_the_cell_eV": 0.03, "states": [{"charge": 2, "net_spin_μB": 1, "structure_in_HSE06": "A 4-fold site of As is empty.", "relaxation_is_a_rough_one_from_an_extended_curve_in": "HSE06 and r²SCAN", "relaxation_energy_eV": {"HSE06": 0.71, "DD-r²SCAN": 0.68, "HISS": 0.73, "r²SCAN": 0.62}, "phonon_energy_meV": {"HSE06": 16, "DD-r²SCAN": 17, "HISS": 17, "r²SCAN": 17}, "Huang_Rhys_factor": {"HSE06": 43.0, "DD-r²SCAN": 38.0, "HISS": 41.0, "r²SCAN": 36.0}}, {"charge": 1, "net_spin_μB": 0, "structure_in_HSE06": "A 4-fold site of As is empty.", "relaxation_energy_eV": {"HSE06": 0.67, "DD-r²SCAN": 0.63, "HISS": 0.65, "r²SCAN": 0.61}, "phonon_energy_meV": {"HSE06": 18, "DD-r²SCAN": 18, "HISS": 19, "r²SCAN": 18}, "Huang_Rhys_factor": {"HSE06": 37.0, "DD-r²SCAN": 33.0, "HISS": 34.0, "r²SCAN": 33.0}}], "electron_capture": {"reaction": "v_As(+2) + e⁻ → v_As(+1)", "centre": "attractive", "energy_released_eV": {"HSE06": 1.89, "DD-r²SCAN": 1.99, "HISS": 1.88, "r²SCAN": 1.8}, "barrier_on_the_curves_eV": {"HSE06": "not found, as the level stops moving", "DD-r²SCAN": "not found, as the level stops moving", "HISS": "not found, as the level stops moving", "r²SCAN": "not found, as the level stops moving"}, "Marcus's_barrier_eV": {"HSE06": 0.52, "DD-r²SCAN": 0.68, "HISS": 0.52, "r²SCAN": 0.58}, "emitted_light_eV": {"HSE06": 1.21, "DD-r²SCAN": 1.36, "HISS": 1.23, "r²SCAN": 1.19}, "its_width_at_0_K_eV": {"HSE06": 0.23, "DD-r²SCAN": 0.23, "HISS": 0.23, "r²SCAN": 0.22}, "no_cross_section": "The curves give none."}, "hole_capture": {"reaction": "v_As(+1) + h⁺ → v_As(+2)", "centre": "repulsive", "energy_released_eV": {"HSE06": 0.2, "DD-r²SCAN": 0.36, "HISS": 0.5, "r²SCAN": 0.0}, "barrier_on_the_curves_eV": {"DD-r²SCAN": 0.04, "HISS": 0.02}, "Marcus's_barrier_eV": {"HSE06": 0.09, "DD-r²SCAN": 0.03, "HISS": 0.01, "r²SCAN": 0.15}, "absorbed_light_that_frees_the_carrier_eV": {"HSE06": 0.87, "DD-r²SCAN": 0.99, "HISS": 1.15, "r²SCAN": 0.62}, "doubts_on_the_cross_section": "The coupling along the line is very weak, as it is where symmetry forbids it, so other vibrations, or a band just past the edge, may carry the capture.", "direct_multiphonon_cross_section_at_300_K_cm²": {"HSE06": 3.8e-22, "DD-r²SCAN": 3.7e-21, "HISS": 1e-20, "r²SCAN": 1.9e-23}, "its_range_among_the_hybrids_in_decades": 1.4, "in_HSE06": {"coupling_eV_per_u½Å": 0.0001, "coupling_taken_at": "v_As(+2)", "Sommerfeld_factor_at_300_K": 0.026, "coefficient_at_300_K_cm³_per_s": 4.6e-15, "cross_section_cm²": {"150 K": 7.5e-24, "450 K": 1.6e-21}, "its_activation_energy_near_300_K_eV": 0.11}}, "agreement_between_methods": {"the_level_lies": {"in the gap's lower half": "HSE06, DD-r²SCAN, HISS and r²SCAN"}, "the_electron's_capture_is": {"inverted": "HSE06, DD-r²SCAN, HISS and r²SCAN"}, "the_hole's_capture_is": {"not inverted": "HSE06, DD-r²SCAN, HISS and r²SCAN"}, "range_of_λ_among_the_hybrids_as_percent_of_its_mean": 5}, "atoms_in_HSE06": {"orbital_that_takes_the_carrier": "By Löwdin's projections at x = 0.5 and one k-point, which can make like atoms differ, it has 17% on Al1 (mostly p), 16% on Al3 (mostly p), 16% on Al4 (mostly p) and 16% on Al2 (mostly p), and 5% on the half of the atoms that is furthest from the defect.", "bonds_and_near_distances_that_change_most_Å_from_+2_to_+1": ["Al1–Al3 4.483 → 3.876", "Al2–Al1 4.481 → 3.874", "Al2–Al3 4.489 → 3.884", "Al1–As1 2.412 → 2.456", "As4–Al1 2.412 → 2.455", "As3–Al1 2.412 → 2.455", "As5–Al3 2.411 → 2.454", "As2–Al2 2.412 → 2.455", "As6–Al2 2.412 → 2.454"], "shortest_distances_between_a_vacancy's_neighbours_Å": ["Al–Al 4.48 → 3.87 (4.02 in the perfect crystal)", "Al–Al 4.48 → 3.88 (4.02 in the perfect crystal)", "Al–Al 4.48 → 3.89 (4.02 in the perfect crystal)", "Al–Al 4.49 → 3.88 (4.02 in the perfect crystal)", "Al–Al 4.49 → 3.89 (4.02 in the perfect crystal)", "Al–Al 4.49 → 3.90 (4.02 in the perfect crystal)"], "columns": "atom | place at x = 0, in Å from the defect's middle | move to x = 1, in Å | moments at x = 0 and 1, in μB", "nearest_atoms": ["Al1 | 1.58 -1.58 1.58 | -0.22 0.21 -0.21 | 0.16 0.00", "Al2 | -1.59 1.59 1.59 | 0.21 -0.21 -0.21 | 0.15 0.00", "Al3 | -1.59 -1.59 -1.59 | 0.21 0.21 0.21 | 0.15 0.00", "Al4 | 1.59 1.59 -1.59 | -0.21 -0.21 0.21 | 0.15 0.00", "As1 | 2.85 -2.85 -0.03 | -0.05 0.05 0.02 | 0.02 0.00", "As2 | -2.85 2.85 -0.03 | 0.04 -0.04 0.02 | 0.02 0.00", "As3 | -0.03 -2.85 2.85 | 0.02 0.04 -0.04 | 0.02 0.00", "As4 | 2.85 0.03 2.85 | -0.04 -0.02 -0.04 | 0.02 0.00", "As5 | -2.85 0.03 -2.85 | 0.04 -0.02 0.05 | 0.02 0.00", "As6 | 0.03 2.85 2.85 | -0.02 -0.04 -0.04 | 0.02 0.00"]}, "curves_in_HSE06": {"columns": "x | Q in u½Å | the cell's energy in eV above its own minimum, of v_As(+2) | of v_As(+1). Brackets mark a point that the curve leaves out, as one charge's electrons are changing their state there or before it, and a dash one that wasn't obtained.", "points": ["-2.59 | -11.78 | 2.825 | –", "-1.83 | -8.31 | 1.322 | (2.523)", "-1.02 | -4.65 | 0.521 | (1.778)", "-0.46 | -2.08 | 0.125 | 1.189", "0.00 | 0.00 | 0.000 | 0.645", "0.25 | 1.14 | 0.042 | 0.385", "0.50 | 2.27 | 0.169 | 0.180", "0.75 | 3.41 | 0.381 | 0.047", "1.00 | 4.55 | (0.602) | 0.000", "1.44 | 6.53 | (0.751) | 0.158", "1.84 | 8.36 | (1.203) | 0.618", "2.24 | 10.20 | (1.998) | 1.418", "2.65 | 12.04 | (3.217) | 2.639"]}, "host_crystal": {"primitive_cell_Å": ["2.8394 -2.8394 0.0000", "-2.8394 0.0000 -2.8393", "2.8394 2.8394 0.0000"], "supercell_matrix": [[-3, -6, -3], [-3, 0, 3], [-3, 0, -3]], "nearest_image_Å": 17, "means_over_directions_in_r²SCAN": {"optical_permittivity": 8.26, "static_permittivity": 10.3, "mean_longitudinal_optical_phonon_meV": 49}, "masses_of_one_band_and_valley_in_HSE06": {"electron": {"density_of_states": 0.35, "harmonic_mean": 0.31}, "hole": {"density_of_states": 0.94, "harmonic_mean": 0.25}}}, "notes_on_the_results": {"notes_with_values_in_HSE06_unless_they_name_another_method": ["v_As(+2) is never the lowest charge (a negative U), by at least 0.13 eV: +3 and +1 are equal at 0.33 eV from the valence band's edge.", "In HSE06, DD-r²SCAN, HISS and r²SCAN the level stops moving along the line before it reaches the conduction band. An excited state, which an extended curve may follow, or other motions could still take it there, so this doesn't show that electrons are captured slowly."]}, "run_times": ["HSE06 relaxation and search for lower electronic states in our DFT code, 3 runs (215 atoms): 25 to 32 s each on one H100.", "HSE06 in our DFT code: both charges' relaxations, the points of both curves, and the searches for lower electronic states (215 atoms): 355 s on one H100.", "HSE06 relaxation of the perfect supercell, and band edges in the primitive cell, in our DFT code (216 atoms): 13 s on one H100.", "HSE06 electron–phonon couplings with the band edges in our DFT code (215 atoms): 119 s on one H100.", "DD-r²SCAN in our DFT code: both charges' relaxations, the points of both curves, and the searches for lower electronic states (215 atoms): 416 s on one H100.", "DD-r²SCAN relaxation of the perfect supercell, and band edges in the primitive cell, in our DFT code (216 atoms): 24 s on one H100.", "HISS in our DFT code: both charges' relaxations, the points of both curves, and the searches for lower electronic states (215 atoms): 266 s on one H100.", "HISS relaxation of the perfect supercell, and band edges in the primitive cell, in our DFT code (216 atoms): 28 s on one H100.", "r²SCAN in our DFT code: both charges' relaxations, the points of both curves, and the searches for lower electronic states (215 atoms): 2,892 s on 32 vCPUs (AMD EPYC 9755).", "r²SCAN relaxation of the perfect supercell, and band edges in the primitive cell, in our DFT code (216 atoms): 75 s on 32 vCPUs (Intel Xeon)."]}